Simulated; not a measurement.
{"formula": "K3CeP2S8", "space_group": "P2_1/c", "property": "surface energy and band edges", "of": {"face": "(0 1 0)", "termination": "K, with K at 0.11 Å and S at 0.60 Å beneath it as cut"}, "method": {"name": "r²SCAN+rVV10 on a slab, with HSE06 for the band edges that are marked so", "program": "dft", "known_error": "Magnets with a gap are untested, and on ten faces of other crystals ionisation energies were on average 0.8 eV too low in r²SCAN and 0.4 eV off in HSE06, and up to 1.7 and 1.1 too low."}, "notes": ["The slab was started in the crystal's magnetic order, and no other was tried at the face.", "Its f electrons can settle in other orbitals than the crystal's, which isn't checked directly. In our tests that moved a metal's surface energy by about 0.1 J/m², and made an oxide's far too high.", "The moments are sizes, for each element's outermost atoms, however deep those lie. Each is within a sphere whose radius is about 0.4 of its atom's shortest bond, so a change in that bond at the face changes the value by that alone.", "The cut breaks 16.5 K–S (3.24 to 3.82 Å) bonds per nm², for the two new faces together.", "The slab's atoms weren't shaken in DFT, so any distortion that orders the orbitals at the face may have been missed. In our tests with a U on six faces whose ions have a choice of orbitals, shaking lowered two surface energies, by 12 and 23%.", "The slab is bare and stoichiometric. A learned potential (PET-OMat) chose its cut and starting positions, from which r²SCAN+rVV10 relaxed it, with its middle held. A reconstruction may have been missed.", "The remaining notes are on the crystal's structure and ground state.", "r²SCAN leaves the 4f electron of trivalent Ce at the Fermi level, which can make an insulator a metal. A partly filled 4f shell has several states in r²SCAN, and a calculation can end in one that is up to 0.1 eV per atom above the lowest.", "r²SCAN+rVV10 can choose the wrong magnetic order, or give one to a crystal that really has none."], "caution": "Some of these results are doubtful; see the notes after them.", "values": {"surface_energy_J_per_m2": 0.23, "ionisation_energy_eV": 3.62, "electron_affinity_eV": 2.69, "ionisation_energy_hse06_eV": 5.21, "electron_affinity_hse06_eV": 1.55, "gap_at_face_eV": 0.93, "tensile_surface_stress_averaged_over_directions_N_per_m": 0.2, "outer_atoms_move_out_from_slab_middle_A": {"K": -0.22}, "moment_within_spheres_of_topmost_atoms_μB": {"Ce": 0.99}, "their_moment_within_spheres_in_the_crystal_μB": {"Ce": 0.98}}, "structure": {"cell": {"a": 9.058, "b": 16.939, "c": 9.397, "beta": 91.15}, "sites": [["K", "4e", 0.1151, 0.2102, 0.3684], ["K", "4e", 0.2293, 0.026, 0.9827], ["K", "4e", 0.3834, 0.7034, 0.6277], ["Ce", "4e", 0.2763, 0.5137, 0.0323], ["P", "4e", 0.0242, 0.6002, 0.775], ["P", "4e", 0.4906, 0.1051, 0.2508], ["S", "4e", 0.04, 0.02, 0.3146], ["S", "4e", 0.0648, 0.6282, 0.5719], ["S", "4e", 0.165, 0.6589, 0.9105], ["S", "4e", 0.1886, 0.1301, 0.6787], ["S", "4e", 0.2901, 0.622, 0.2805], ["S", "4e", 0.3665, 0.1749, 0.1253], ["S", "4e", 0.454, 0.5154, 0.7448], ["S", "4e", 0.4573, 0.1284, 0.463]], "relaxed_in": "r²SCAN+rVV10", "starting_structure": "a measured one from the Crystallography Open Database", "slab": {"atoms": 112, "thickness_A": 33.9, "surface_cell": {"a": 9.06, "b": 9.4, "gamma": 91.2}}}, "ground_state": {"method": "r²SCAN+rVV10", "program": "dft", "energy_above_hull_meV_per_atom": 0, "magnetic_order": "ferromagnetic", "kind_of_order_is_decided_in_this_method": false}, "notes_on_the_results": {"notes": ["Those differ slightly, which adds to the error of any difference between the runs, and can by itself fail a check.", "The slab's own levels were read only on its energy's coarse mesh, so its states may reach further into the gap.", "The final run, on a finer mesh than the relaxation's, leaves forces of up to 0.12 eV/Å, so the moves are rough.", "The remaining notes are on the crystal's structure and ground state.", "The magnetic order is undecided, since the lowest states are too close to rank with confidence.", "Beside the open 4f shell of trivalent Ce, the gap in r²SCAN+rVV10 usually opens at the 4f levels, and one of this size was typically a third of HSE06's in our tests."]}, "run_times": {"this_property": ["The learned potential PET-OMat, first guess at the structure, which DFT may not use (56 atoms): 14 s on 4 vCPUs (Intel Xeon).", "The learned potential PET-OMat, screening and relaxations of candidate slabs, 6 runs: from 9 s (at most 96 atoms) to 9.4 min (at most 200 atoms, 11 faces) on 16 vCPUs (Intel Xeon), summing to 21 min.", "r²SCAN+rVV10 relaxation in a fixed cell (56 atoms, 9 k-points, spin-polarised, cell with vacuum, 6 steps): 54 min on 16 vCPUs (Intel Xeon).", "r²SCAN+rVV10 relaxation in a fixed cell, 4 runs (spin-polarised, cell with vacuum): from 1.7 h (112 atoms, 9 k-points, 4 steps) to 7.5 h (168 atoms, 6 k-points, 10 steps) on 32 vCPUs (Intel Xeon), summing to 15 h.", "r²SCAN+rVV10 single point, 3 runs (spin-polarised, cell with vacuum): from 6.8 min (56 atoms, 4 k-points) to 48 min (112 atoms, 2 k-points) on 16 vCPUs, summing to 1.7 h.", "r²SCAN+rVV10 single point, 6 runs (spin-polarised): from 20 min (56 atoms, 24 k-points) to 2.2 h (112 atoms, 6 k-points, cell with vacuum) on 32 vCPUs (Intel Xeon), summing to 7.2 h.", "r²SCAN+rVV10 relaxation in a fixed cell, with its SCF unconverged (112 atoms, 9 k-points, spin-polarised, cell with vacuum): 64 min on 32 vCPUs (Intel Xeon).", "r²SCAN+rVV10 relaxation in a fixed cell, out of memory (112 atoms, 9 k-points, spin-polarised, cell with vacuum): 4 s on 32 vCPUs (Intel Xeon).", "r²SCAN+rVV10 single point, with its SCF unconverged, 3 runs (112 atoms, spin-polarised, cell with vacuum): from 37 min (6 k-points) to 64 min (12 k-points) on 32 vCPUs (Intel Xeon), summing to 2.3 h.", "r²SCAN+rVV10 single point with band energies, with its SCF unconverged (112 atoms, 12 k-points, bands at 14 k-points, spin-polarised, cell with vacuum): 67 min on 32 vCPUs (Intel Xeon).", "r²SCAN+rVV10 single point with band energies, with its SCF unconverged (56 atoms, 18 k-points, bands at 1 k-point, spin-polarised): 30 min on 16 vCPUs (Intel Xeon).", "r²SCAN+rVV10 single point with band energies, 3 runs (spin-polarised): from 12 min (56 atoms, 18 k-points, bands at 1 k-point) to 3.7 h (112 atoms, 12 k-points, bands at 14 k-points, cell with vacuum) on 32 vCPUs (Intel Xeon), summing to 5.5 h.", "r²SCAN+rVV10 single point with band energies (56 atoms, 6 k-points, bands at 1 k-point, spin-polarised): 13 min on 16 vCPUs (Intel Xeon).", "HSE06 single point with band energies, with its SCF unconverged (56 atoms, 4 k-points, bands at 3 k-points, spin-polarised): 7.9 min on 32 vCPUs (Intel Xeon).", "HSE06 single point with band energies (56 atoms, 4 k-points, bands at 3 k-points, spin-polarised): 47 min on 32 vCPUs (AMD EPYC).", "HSE06 single point, with its SCF unconverged, 2 runs (spin-polarised, cell with vacuum): 9.3 min (56 atoms, 4 k-points) and 47 min (112 atoms, 2 k-points) on 32 vCPUs (Intel Xeon).", "HSE06 single point, 2 runs (spin-polarised, cell with vacuum): 90 min (56 atoms, 4 k-points) and 13 h (112 atoms, 2 k-points) on 32 vCPUs.", "r²SCAN+rVV10 relaxation in a fixed cell, 2 runs (4 k-points, spin-polarised, cell with vacuum): 16 min (224 atoms, 5 steps) and 19 min (168 atoms, 8 steps) on 32 vCPUs (Intel Xeon).", "r²SCAN+rVV10 single point, 3 runs (spin-polarised): from 3.0 min (56 atoms, 42 k-points) to 18 min (168 atoms, 6 k-points, cell with vacuum) on 16 vCPUs (Intel Xeon), summing to 31 min.", "r²SCAN+rVV10 single point (224 atoms, 6 k-points, spin-polarised, cell with vacuum): 16 min on 32 vCPUs (Intel Xeon).", "r²SCAN+rVV10 single point with band energies (224 atoms, 6 k-points, bands at 10 k-points, spin-polarised, cell with vacuum): 25 min on 32 vCPUs (Intel Xeon).", "HSE06 single point, out of memory (168 atoms, 2 k-points, spin-polarised, cell with vacuum): 20 s on 16 vCPUs (Intel Xeon).", "Together these used 1670 vCPU-hours.", "These runs were for 4 cuts of its faces together."]}}